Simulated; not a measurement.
{"formula": "BaIrP", "space_group": "P2_13", "property": "dilute substitutional solute", "of": {"solute": "Nb"}, "method": {"name": "r²SCAN supercell, relaxed in a fixed cell and corrected for its strain", "program": "dft", "known_error": "In pure non-magnetic metals, plain r²SCAN missed 22 measured heats of solution by 0.13 eV on average and up to 0.5, 32 changes of volume by 0.6 Å³ and up to 3.8, with transition metals' the worst, and 18 bindings with a vacancy by 0.07 eV and up to 0.2, and all three heats at saturation were 0.3 to 0.7 eV too high; no compound was checked."}, "notes": ["One atom of Nb took the place of one of P or Ir or Ba in a supercell of 48 atoms that repeats every 11.3 Å, and the atoms were relaxed in the fixed cell. Each of three unlike sites was calculated.", "The values leave out spin–orbit coupling.", "The remaining notes are on the crystal's structure and ground state.", "A real form can lie above another if it is made at high pressure or temperature. DFT can also misrank two forms, as r²SCAN puts rutile above anatase, and hcp Co above bcc."], "caution": "Some of these results are doubtful; see the notes after them.", "structure": {"cell": {"a": 6.501}, "sites": [["Ba", "4a", 0.1203, 0.1203, 0.1203], ["Ir", "4a", 0.8475, 0.8475, 0.8475], ["P", "4a", 0.4029, 0.4029, 0.4029]], "relaxed_in": "r²SCAN", "starting_structure": "a calculated one from the Materials Project"}, "values": {"replaces": "P", "heat_of_solution_from_its_element_eV": 1.07, "chemical_potential_of_the_replaced_atom_for_that_heat_from_its_element_eV": -2.54, "heat_of_solution_at_saturation_eV": 2.72, "change_of_volume_Å3_per_solute_atom": 15.2, "solute_moment_μB": 0.4}, "ground_state": {"method": "r²SCAN", "program": "dft", "energy_above_hull_meV_per_atom": 19, "magnetic_order": "none"}, "notes_on_the_results": {"notes": ["Its heat of solution on P is 1.07 eV, counted from bcc Nb (space group Im-3m). That is for the growth of the host that favours the solute most, with a chemical potential, counted from the element at 0 K, of −2.54 eV for P, in equilibrium with solid BaIr₂ (structure by analogy) and solid Ba₃P₂ from the Materials Project. The heat would be 2.09 eV on Ir and 2.29 eV on Ba, in the growth that favours each. So those differences needn't be site preferences. The Nb prefers the site of P to that of Ir by 1.45 eV where the host is grown poorest in P, the site of Ir to that of Ba by 0.20 eV where it is poorest in Ir, and the site of P to that of Ba by 0.46 eV where it is poorest in Ba. At saturation the heat on P is 2.72 eV, with chemical potentials, counted from the elements at 0 K, of −0.77 eV for Nb and −1.66 eV for P, in equilibrium with solid Ba₃P₂ from the Materials Project and solid NbIr₃ from the Materials Project. The higher the heat at saturation, the less dissolves.", "With the Nb on P, relaxing moves the nearest atoms: 3 Ir by 0.14 Å outwards. The Nb stays on the site, and as nearest neighbours has 3 Ir at 2.47 Å. By the cell's stress and the host's bulk modulus, each atom of Nb would swell the crystal by 15.2 Å³, or 66% of a mean atom's volume. For the fixed cell's strain, 0.05 eV has been taken off its energy there. For a large misfit, larger cells changed the heats by up to 0.2 eV in our three tests, and may change them by more. The Nb has a moment of 0.39 μB. A real solute's may fluctuate or be screened, which this calculation can't show, and its size and heat depend on it. The cell has a net moment of 0.80 μB, along the solute's.", "On Ir the Nb would change the volume by +7.4 Å³, has next to no moment, and has 3 P at 2.43 Å. On Ba it would change the volume by −14.9 Å³, ends 0.79 Å off the site, has a moment of 1.11 μB, and has 2 P at 2.58 to 2.68 Å and 2 Ir at 3.09 Å.", "No site between the atoms was calculated. Each cell was relaxed again after the Nb had been pushed 0.3 Å off its place, so that no symmetry could hold it. That lowered the cell's energy by 0.11 eV for the lone Nb on Ba, and the results above are for that form. A lower form may still have been missed. Zero-point motion and the entropy of vibrations are left out.", "The remaining notes are on the crystal's structure and ground state.", "The crystal lies 19 meV per atom above another structure of this formula, one built by analogy with a form of BaPdP, in space group Cmce."]}, "run_times": {"this_property": ["Choice of a supercell: 3 s on 16 vCPUs (AMD EPYC).", "r²SCAN single point, 3 runs (12 atoms, 500 k-points): 25 to 27 s each on 4 vCPUs (AMD EPYC), summing to 78 s.", "r²SCAN single point, 8 runs (48 atoms): from 45 s (3×3×3 k-mesh, spin-polarised) to 8.7 min (5×5×5 k-mesh, spin-polarised) on 16 vCPUs (AMD EPYC), summing to 21 min.", "r²SCAN relaxation in a fixed cell, 12 runs (48 atoms, 3×3×3 k-mesh): from 27 s (4 steps) to 5.5 min (spin-polarised, 8 steps) on 16 vCPUs, summing to 20 min.", "Together these used 11 vCPU-hours.", "Its runs, timed or not, include those on the perfect crystal, but not any shared ones behind its elements' energies and its competing phases."]}}